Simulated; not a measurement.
{"formula": "DyAsSe", "space_group": "Pnma", "property": "orbital make-up of the electronic states", "method": {"name": "r²SCAN, with Löwdin's projections of the states", "program": "our DFT code", "known_error": "In our tests on 61 crystals, our DFT code and VASP agreed within 0.05 eV on a centre and 1 point on a share nine times in ten, but another choice of orbitals often changes a share by 10 to 60% of itself, and typically moves a centre by 0.1 eV, or by 0.3 for an early metal's d and 0.7 for a metal's p."}, "notes": ["Our DFT code projects the states on free atoms' orbitals, made orthogonal by Löwdin's method, and our own script averages over energy, so counts and shares are approximate.", "A shell's centre is the mean energy of the middle 80% of its filled states, over all its element's atoms, and its marks are the means around their 10% and 90% points. Its count includes its share of the bonds, so a formally empty shell has one too.", "Energies are from the Fermi level, and states are counted down to −17 eV. A shell may have gaps between its marks, so its centre is a mean and needn't be a level. Weight in a distant band can pull a mark far out, and the centre too.", "Densities of states are of both spins, and are converged to about 5%, except beside narrow peaks and in dips. Those at the Fermi level are averaged over about 0.1 eV, so beside a steep edge they take in its tail.", "The rest of the states lies in shells that aren't named, such as most elements' outer s, or in no orbital, as between the atoms. Most metals' empty p shells aren't projected on, so their neighbours' counts and shares take in part of that weight.", "The d shell of Dy is wide enough to take in part of the neighbours' states, so its weight in the filled states and at the Fermi level can be too high.", "These states are calculated without spin–orbit coupling, which would split Se 4p.", "The remaining notes are on the crystal's structure and ground state.", "Dy is calculated as trivalent, with its 4f electrons held in the core, so their moment and levels are left out. Its PAW file is pslibrary's, regenerated with an added f projector that was set by agreement with VASP."], "caution": "The crystal's structure or ground state is in some doubt; see the notes after the results.", "values": {"filled_shells": {"Dy 5d": {"electrons_per_atom": 2.0, "centre_eV": null, "lower_mark_eV": null, "upper_mark_eV": -1.1}, "As 4s": {"electrons_per_atom": 1.7, "centre_eV": -10.83, "lower_mark_eV": -13.4, "upper_mark_eV": -5.4}, "As 4p": {"electrons_per_atom": 3.4, "centre_eV": null, "lower_mark_eV": null, "upper_mark_eV": -1.0}, "Se 4p": {"electrons_per_atom": 4.6, "centre_eV": -2.76, "lower_mark_eV": -4.5, "upper_mark_eV": -1.2}}, "states_at_the_fermi_level_per_eV_per_atom": 0.005, "mean_states_per_eV_per_atom_in_ranges_from_the_fermi_level": {"−1.5 to 0 eV": 0.41, "−0.3 to 0 eV": 0.003, "0 to 0.3 eV": 0.021, "0 to 1.5 eV": 0.13}, "shares_at_the_fermi_level_percent": {"As 4p": 62, "As 4s": 16, "Se 4p": 10, "Dy 5d": 8, "the rest": 4}, "states_at_the_fermi_level_per_eV_per_atom_of_its_element": {"Dy 5d": 0.001, "As 4s": 0.002, "As 4p": 0.009, "Se 4p": 0.001}}, "structure": {"cell": {"a": 17.468, "b": 3.886, "c": 3.929}, "sites": [["Dy", "4c", 0.1397, 0.25, 0.234], ["As", "4c", 0.0018, 0.25, 0.7123], ["Se", "4c", 0.3125, 0.25, 0.2364]], "relaxed_in": "r²SCAN", "starting_structure": "a calculated one from the Materials Project"}, "ground_state": {"method": "r²SCAN", "program": "our DFT code", "energy_above_hull_meV_per_atom": 0, "magnetic_order_without_4f_moments": "none"}, "notes_on_the_results": {"notes": ["Part of Dy 5d lies far down, among the s bands, which pull its lower mark down to −11.5 eV, and can pull its centre too, which comes out at −3.54 eV, so neither is given as a value.", "Part of As 4p lies far down, among the s bands, which pull its lower mark down to −7.6 eV, and can pull its centre too, which comes out at −3.18 eV, so neither is given as a value.", "Within 1.5 eV of the Fermi level the density of states, per eV and atom and averaged over about 0.1 eV, is highest (0.78) at −1.45 eV. Unaveraged, it is under 0.002, as in a gap or a very light band, from about −0.13 to +0.13 eV.", "The remaining notes are on the crystal's structure and ground state.", "The ground state's bands, in r²SCAN, touch or overlap only slightly, and that functional can close a real gap."]}, "run_times": {"this_property": ["Our DFT code, r²SCAN single point with density of states (12 atoms, 192 k-points, 1,156-point k-mesh for the density of states): 38 s on 16 vCPUs (AMD EPYC)."]}}